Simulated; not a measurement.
{"formula": "C26H16N4O4", "space_group": "P-1", "property": "spin–orbit splittings at the band edges", "method": {"name": "r²SCAN with spin–orbit coupling", "program": "dft", "known_error": "In our tests on 11 semiconductors with no atom heavier than tellurium, r²SCAN's split-off energies were typically 5% under the measured ones (in Carrier and Wei, arXiv:cond-mat/0403409), while its gaps are usually too narrow, and its spin splittings have had only one test against measurement (Sakano et al., arXiv:1205.3005)."}, "notes": ["The bands, and so the gap, were made self-consistent with spin–orbit coupling, with no atom moved.", "The crystal has an inversion, which with time reversal keeps every level twofold, so no band's spins are split.", "Coordinates of k are in the reciprocal axes of the conventional cell."], "caution": "The crystal's structure or ground state is in some doubt; see the notes after the results.", "structure": {"cell": {"a": 5.465, "b": 7.217, "c": 12, "alpha": 76.47, "beta": 87.36, "gamma": 88.74}, "sites": [["C", "2i", 0.0213, 0.0572, 0.0392], ["C", "2i", 0.0914, 0.6643, 0.878], ["C", "2i", 0.0911, 0.3234, 0.3914], ["C", "2i", 0.1316, 0.7677, 0.5761], ["C", "2i", 0.1331, 0.7847, 0.9588], ["C", "2i", 0.1648, 0.4098, 0.2684], ["C", "2i", 0.1721, 0.2648, 0.5912], ["C", "2i", 0.1876, 0.8379, 0.46], ["C", "2i", 0.2176, 0.0111, 0.1131], ["C", "2i", 0.2451, 0.3387, 0.4775], ["C", "2i", 0.27, 0.1341, 0.191], ["C", "2i", 0.3236, 0.742, 0.0329], ["C", "2i", 0.3656, 0.8549, 0.1099], ["H", "2i", 0.0656, 0.5438, 0.2389], ["H", "2i", 0.2589, 0.7872, 0.6391], ["H", "2i", 0.2914, 0.275, 0.6596], ["H", "2i", 0.3581, 0.9124, 0.4318], ["H", "2i", 0.361, 0.4372, 0.2597], ["H", "2i", 0.4217, 0.4059, 0.4557], ["H", "2i", 0.4427, 0.6207, 0.0315], ["H", "2i", 0.5169, 0.822, 0.1667], ["O", "2i", 0.2223, 0.527, 0.8718], ["O", "2i", 0.4476, 0.1106, 0.2508], ["N", "2i", 0.0409, 0.8226, 0.3766], ["N", "2i", 0.1099, 0.2884, 0.1908]], "relaxed_in": "r²SCAN+rVV10", "starting_structure": "a measured one from the Crystallography Open Database"}, "values": {"r²SCAN_gap_without_the_coupling_eV": 1.72, "r²SCAN_gap_with_the_coupling_eV": 1.72, "valence_top_at": "zone-boundary point k = (0.5, 0.5, 0)", "conduction_bottom_at": "near k = (0.46, −0.27, 0.33)", "valence_spin_splitting_meV": 0, "valence_spin_splitting_coefficient_α_eV_Å": 0, "conduction_spin_splitting_meV": 0, "conduction_spin_splitting_coefficient_α_eV_Å": 0}, "ground_state": {"method": "r²SCAN+rVV10", "program": "dft", "energy_above_hull_meV_per_atom": 211, "magnetic_order": "none"}, "notes_on_the_results": {"notes": ["Without the coupling, the valence edge at the zone-boundary point k = (0.5, 0.5, 0) has three levels within 246 meV. With it, the second pair of levels there lies 219 meV lower than the first, and the third 247 meV lower. The closest fit to one threefold level has a split-off energy of 1.7 meV. That doesn't count as a value, since unrelated levels can fit so small an energy by chance.", "Without the coupling, the conduction edge isn't a threefold level that lies clear of the other bands, so it gets no split-off energy.", "The remaining notes are on the crystal's structure and ground state.", "Its volume ends 7% smaller than in the measured structure from which it began. The calculation leaves out thermal and zero-point expansion.", "In our tests on crystals of molecules, so narrow a gap in r²SCAN+rVV10 was typically 25 to 40% narrower than HSE06's, which may itself be too narrow."]}, "run_times": {"this_property": ["r²SCAN single point, 2 runs (50 atoms): 7 s (24 k-points) and 17 s (100 k-points) on 16 vCPUs (AMD EPYC).", "r²SCAN single point with band energies, 3 runs (50 atoms, 24 k-points): from 11 s (bands at 33 k-points) to 25 s (bands at 111 k-points) on 16 vCPUs (AMD EPYC), summing to 49 s.", "r²SCAN+SOC single point with band energies (50 atoms, 24 k-points, with a search for the band edges over many further k-points): 32 s on 16 vCPUs (AMD EPYC).", "Together these used 28 vCPU-minutes."]}}